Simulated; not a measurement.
{"formula": "La6IrIn3", "space_group": "Pnnm", "property": "orbital make-up of the electronic states", "method": {"name": "r²SCAN, with Löwdin's projections of the states", "program": "our DFT code", "known_error": "In our tests on 61 crystals, our DFT code and VASP agreed within 0.05 eV on a centre and 1 point on a share nine times in ten, but another choice of orbitals often changes a share by 10 to 60% of itself, and typically moves a centre by 0.1 eV, or by 0.3 for an early metal's d and 0.7 for a metal's p."}, "notes": ["Our DFT code projects the states on free atoms' orbitals, made orthogonal by Löwdin's method, and our own script averages over energy, so counts and shares are approximate.", "A shell's centre is the mean energy of the middle 80% of its filled states, over all its element's atoms, and its marks are the means around their 10% and 90% points. Its count includes its share of the bonds, so a formally empty shell has one too.", "Energies are from the Fermi level, and states are counted down to −12 eV, or −17 for La 5d, In 5s and In 5p. A shell may have gaps between its marks, so its centre is a mean and needn't be a level. Weight in a distant band can pull a mark far out, and the centre too.", "Densities of states are of both spins, and are converged to about 5%, except beside narrow peaks and in dips. Those at the Fermi level are averaged over about 0.1 eV, so beside a steep edge they take in its tail.", "The rest of the states lies in shells that aren't named, such as most elements' outer s, or in no orbital, as between the atoms. Most metals' empty p shells aren't projected on, so their neighbours' counts and shares take in part of that weight.", "The d shell of La is wide enough to take in part of the neighbours' states, so its weight in the filled states and at the Fermi level can be too high.", "The f shell of La is empty in the free atom, so its count is mixed in from other states, and its weight in the filled states and at the Fermi level depends much on the projection.", "These states are calculated without spin–orbit coupling, which would split In 5p and Ir 5d."], "values": {"filled_shells": {"La 5d": {"electrons_per_atom": 2.1, "centre_eV": -1.66, "lower_mark_eV": -4.5, "upper_mark_eV": -0.3}, "La 4f": {"electrons_per_atom": 0.2, "centre_eV": -1.31, "lower_mark_eV": -3.3, "upper_mark_eV": -0.2}, "Ir 5d": {"electrons_per_atom": 7.9, "centre_eV": -2.8, "lower_mark_eV": -3.2, "upper_mark_eV": -1.9}, "In 5s": {"electrons_per_atom": 1.2, "centre_eV": -5.2, "lower_mark_eV": -5.8, "upper_mark_eV": -3.9}, "In 5p": {"electrons_per_atom": 2.1, "centre_eV": -1.17, "lower_mark_eV": -2.6, "upper_mark_eV": -0.3}}, "states_at_the_fermi_level_per_eV_per_atom": 0.73, "mean_states_per_eV_per_atom_in_ranges_from_the_fermi_level": {"−1.5 to 0 eV": 0.93, "−0.3 to 0 eV": 0.81, "0 to 0.3 eV": 0.69, "0 to 1.5 eV": 1.12}, "shares_at_the_fermi_level_percent": {"La 5d": 58, "In 5p": 23, "La 4f": 9, "Ir 5d": 2, "In 5s": 1, "the rest": 7}, "states_at_the_fermi_level_per_eV_per_atom_of_its_element": {"La 5d": 0.71, "La 4f": 0.1, "Ir 5d": 0.18, "In 5s": 0.017, "In 5p": 0.55}}, "structure": {"cell": {"a": 9.432, "b": 11.824, "c": 5.658}, "sites": [["La", "4g", 0.0087, 0.235, 0], ["La", "4g", 0.3066, 0.9414, 0], ["La", "4g", 0.3482, 0.5666, 0], ["Ir", "2a", 0, 0, 0], ["In", "2c", 0, 0.5, 0], ["In", "4g", 0.3465, 0.2418, 0]], "relaxed_in": "r²SCAN", "starting_structure": "a calculated one from the Alexandria database"}, "ground_state": {"method": "r²SCAN", "program": "our DFT code", "energy_above_hull_meV_per_atom": 73, "magnetic_order": "none"}, "notes_on_the_results": {"notes": ["Within 1.5 eV of the Fermi level the density of states, per eV and atom and averaged over about 0.1 eV, is highest (2.10) at the upper end of that range. Within 1.5 eV of the Fermi level it is lowest (0.56) at the lower end of that range.", "The remaining notes are on the crystal's structure and ground state.", "The crystal's relaxation began in space group P2_1/c with 20 atoms in the primitive cell, and ended within 0.03 Å of the higher symmetry of space group Pnnm."]}, "run_times": {"this_property": ["Our DFT code, r²SCAN single point with density of states (20 atoms, 84 k-points, 504-point k-mesh for the density of states): 3.7 min on 16 vCPUs (Intel Xeon)."]}}